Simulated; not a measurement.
{"conductor": "Mo (bcc)", "boundary": "Σ85 (13 1 0)[001] symmetric tilt boundary", "disorientation_deg": 8.8, "series": ["The resistance of grain boundaries in Mo (bcc): symmetric tilt about [001]", "The resistance of the Σ85 (13 1 0)[001] symmetric tilt boundary in cubic conductors"], "method": "Landauer transmission at zero bias between two semi-infinite perfect crystals, from plane-wave PAW DFT in our DFT code, in r²SCAN, PBEsol and LAK (the meta-GGA of Lebeda, Aschebrock and Kümmel), all on one structure. The junction's potential comes from a slab of 246 atoms, with about 15 Å or more of each crystal, k-points that span 38 Å or more, a Gaussian smearing of 0.1 eV and no search for lower electronic states. Each crystal's potential comes from a bulk run of its own. The plane waves fade out smoothly around 450 eV in r²SCAN, 300 eV in PBEsol and 570 eV in LAK. The conductance per area, G, is averaged over the electrons' energies at 300 K, with the atoms at rest, and is summed over 462 inequivalent k-points in r²SCAN, which the program refined. With G₁ and G₂ the perfect crystals' ballistic conductances, the specific resistance is 1/G − (1/G₁ + 1/G₂)/2, a formula that takes the arriving electrons' directions to be randomised. 1 fΩ m² is 10⁻¹⁵ Ω m². In r²SCAN, PBEsol and LAK we left out the program's second self-consistent run, at 300 K and on refined k-points.", "structure_found_by": "The clean boundary is flat, ordered and at 0 K. 4,988 trials on interatomic potentials, ranked by the learned potential PET-MAD, proposed its forms. r²SCAN relaxed the best in a periodic bicrystal, whose boundaries are about 17 Å apart, and this is the lowest that ended soundly, or the simplest that ties with it. It was then set between two perfect crystals at r²SCAN's lattice, which were held at the offset of that bicrystal's grains, and r²SCAN relaxed the 30 Å between them again, in a slab with about 7 Å or more of each.", "tests": "On 15 ordered grain boundaries in 11 conductors, 25 Å of each crystal in the slab changed the resistance by at most 0.5%. Relaxing a region about 10 Å thicker around each of those boundaries changed its resistance by at most 2%. As a second code, SIESTA with TBtrans repeated 200 of our smaller ordered boundaries in PBEsol, on the same structures and by the same formula. Of those, 95 had a guest, and 183 were drawn at random. It gave no result on 2 more. Our DFT code's whole resistance differed from SIESTA's by a median 1.3%, and by at most 20%.", "lab_check": "This method missed its lab check. As a share of what measured polycrystals show for each boundary crossed, which is itself uncertain by up to twofold, the median resistance of clean coincidence boundaries was about 90% in Al, 20% in Cu and 20% in Ni. Against less certain measurements it was about 50% in Au and 80% in Mo. Aluminium's coherent twin resisted 9 times as much as in its one measurement, in each of two programs. Earlier studies by this method missed too, as real boundaries in bulk metals resisted more than the calculated ones.", "doubts": ["Some of these results are doubtful; see the notes after them."], "results": {"r²SCAN": {"specific_resistance_fOhm_m2": 0.286, "conductance_per_fOhm_m2": 0.9132, "perfect_crystal's_ballistic_conductance_per_fOhm_m2": 1.24, "percent_of_channels_reflected": 26.1, "program's_estimate_of_the_k_sum's_error_in_the_conductance_percent": 1.0}, "PBEsol": {"specific_resistance_fOhm_m2": 0.272, "conductance_per_fOhm_m2": 0.9458, "perfect_crystal's_ballistic_conductance_per_fOhm_m2": 1.27, "percent_of_channels_reflected": 25.8, "program's_estimate_of_the_k_sum's_error_in_the_conductance_percent": 0.9}, "LAK": {"specific_resistance_fOhm_m2": 0.303, "conductance_per_fOhm_m2": 0.8783, "perfect_crystal's_ballistic_conductance_per_fOhm_m2": 1.2, "percent_of_channels_reflected": 26.6, "program's_estimate_of_the_k_sum's_error_in_the_conductance_percent": 1.0}}, "range_across_methods_as_percent_of_their_mean": 10.8, "resistivity_that_one_such_boundary_across_a_line_every_10_nm_would_add_uOhm_cm": {"r²SCAN": 2.86, "PBEsol": 2.72, "LAK": 3.03}, "copper_calculated_likewise": {"boundary": "Σ5 (210)[001] symmetric tilt boundary", "specific_resistance_fOhm_m2": {"r²SCAN": 0.142, "PBEsol": 0.14, "LAK": 0.146}, "this_boundary's_over_that": {"r²SCAN": 2.0, "PBEsol": 1.9, "LAK": 2.1}}, "the_boundary": {"about": "In r²SCAN, for the clean boundary in the periodic bicrystal. A bond joins atoms within 3.8 Å. An atom is disturbed if its neighbours lie, as a root mean square, over a tenth of the shortest bond from their places in either grain. The grains are distorted even in their middles, so the bicrystal's two boundaries interact. ", "lattice_constants_A": [3.151, 3.151, 3.151], "energy_J_m2": 1.292, "excess_volume_A3_per_A2": 0.12, "repeat's_area_A2": 64.7, "the_boundary's_plane_is": "a mirror", "disturbed_atoms_per_nm2": 9.3, "net_bonds_missing_per_nm2": 4.6, "shortest_distances_A": {"bicrystal": {"Mo–Mo": 2.55}, "bulk": {"Mo–Mo": 2.73}}}, "its_electrons": {"method": "r²SCAN", "percent_reflected_at_0.15_eV_below_the_Fermi_level_at_it_and_0.15_eV_above": [26, 26, 25], "least_and_most_Bader_charge_e": {"between_the_crystals": {"Mo": [-0.06, 0.1]}, "in_the_lower_crystal": {"Mo": 0.0}}}, "structure": {"repeat_in_the_plane_A": [[3.1508, 0.0, 0.0], [-1.5754, 20.5405, 0.0]], "lower_crystal": {"fills_the_heights_below_A": 2.475, "vectors_A": [[3.1508, 0.0, 0.0], [1.5754, 20.5405, 0.0], [0.0, -3.1415, 0.2417]], "atoms_A": [["Mo", 0.788, 10.27, 8.637]]}, "atoms_between_A": [["Mo", 0.788, 6.645, 2.621], ["Mo", 0.788, 3.512, 2.861], ["Mo", 0.788, 0.373, 3.081], ["Mo", -0.788, 17.767, 3.3], ["Mo", -0.788, 14.611, 3.534], ["Mo", -0.788, 11.46, 3.787], ["Mo", 2.363, 8.326, 4.057], ["Mo", 2.363, 5.202, 4.316], ["Mo", 2.363, 2.074, 4.542], ["Mo", 0.788, 19.474, 4.754], ["Mo", 0.788, 16.316, 4.968], ["Mo", 0.788, 13.151, 5.219], ["Mo", 0.788, 10.004, 5.507], ["Mo", 0.788, 6.883, 5.797], ["Mo", 0.788, 3.767, 6.034], ["Mo", 0.788, 0.635, 6.227], ["Mo", -0.788, 18.022, 6.413], ["Mo", -0.788, 14.852, 6.628], ["Mo", -0.788, 11.688, 6.915], ["Mo", 2.363, 8.557, 7.234], ["Mo", 2.363, 5.447, 7.512], ["Mo", 2.363, 2.331, 7.713], ["Mo", 0.788, 19.73, 7.88], ["Mo", 0.788, 16.562, 8.059], ["Mo", 0.788, 13.384, 8.31], ["Mo", 0.788, 10.23, 8.661], ["Mo", 0.788, 7.119, 8.998], ["Mo", 0.788, 4.018, 9.226], ["Mo", 0.788, 0.894, 9.377], ["Mo", -0.788, 18.276, 9.513], ["Mo", -0.788, 15.093, 9.699], ["Mo", -0.788, 11.912, 10.022], ["Mo", 2.363, 8.783, 10.429], ["Mo", 2.363, 5.696, 10.736], ["Mo", 2.363, 2.588, 10.895], ["Mo", 0.788, 19.986, 11.002], ["Mo", 0.788, 16.811, 11.13], ["Mo", 0.788, 13.621, 11.36], ["Mo", 0.788, 10.452, 11.821], ["Mo", 0.788, 7.356, 12.241], ["Mo", 0.788, 4.272, 12.445], ["Mo", 0.788, 1.141, 12.532], ["Mo", -0.788, 18.526, 12.608], ["Mo", -0.788, 15.34, 12.741], ["Mo", -0.788, 12.137, 13.078], ["Mo", 2.363, 9.0, 13.66], ["Mo", 2.363, 5.959, 14.017], ["Mo", 2.363, 2.824, 14.087], ["Mo", 0.788, 20.215, 14.134], ["Mo", 0.788, 17.056, 14.188], ["Mo", 0.788, 13.871, 14.345], ["Mo", 0.788, 10.615, 14.984], ["Mo", 0.788, 7.651, 15.625], ["Mo", 0.788, 4.487, 15.668], ["Mo", 0.788, 1.323, 15.693], ["Mo", -0.788, 18.713, 15.712], ["Mo", -0.788, 15.582, 15.75], ["Mo", -0.788, 12.362, 15.991], ["Mo", 2.363, 9.355, 17.274], ["Mo", 2.363, 6.128, 17.274], ["Mo", 2.363, 2.938, 17.274], ["Mo", 0.788, 17.191, 17.274], ["Mo", 0.788, 14.11, 17.274], ["Mo", 0.788, 20.319, 17.274], ["Mo", -0.788, 12.362, 18.557], ["Mo", -0.788, 15.582, 18.798], ["Mo", -0.788, 18.713, 18.835], ["Mo", 0.788, 1.323, 18.855], ["Mo", 0.788, 4.487, 18.88], ["Mo", 0.788, 7.651, 18.922], ["Mo", 0.788, 10.615, 19.563], ["Mo", 0.788, 13.871, 20.203], ["Mo", 0.788, 17.056, 20.359], ["Mo", 0.788, 20.215, 20.413], ["Mo", 2.363, 2.824, 20.46], ["Mo", 2.363, 5.959, 20.531], ["Mo", 2.363, 9.0, 20.888], ["Mo", -0.788, 12.137, 21.47], ["Mo", -0.788, 15.34, 21.807], ["Mo", -0.788, 18.526, 21.939], ["Mo", 0.788, 1.141, 22.015], ["Mo", 0.788, 4.272, 22.103], ["Mo", 0.788, 7.356, 22.306], ["Mo", 0.788, 10.452, 22.727], ["Mo", 0.788, 13.621, 23.187], ["Mo", 0.788, 16.811, 23.418], ["Mo", 0.788, 19.986, 23.545], ["Mo", 2.363, 2.588, 23.653], ["Mo", 2.363, 5.696, 23.811], ["Mo", 2.363, 8.783, 24.118], ["Mo", -0.788, 11.912, 24.525], ["Mo", -0.788, 15.093, 24.848], ["Mo", -0.788, 18.276, 25.034], ["Mo", 0.788, 0.894, 25.171], ["Mo", 0.788, 4.018, 25.322], ["Mo", 0.788, 7.119, 25.549], ["Mo", 0.788, 10.23, 25.886], ["Mo", 0.788, 13.384, 26.238], ["Mo", 0.788, 16.562, 26.488], ["Mo", 0.788, 19.73, 26.668], ["Mo", 2.363, 2.331, 26.835], ["Mo", 2.363, 5.447, 27.036], ["Mo", 2.363, 8.557, 27.313], ["Mo", -0.788, 11.688, 27.633], ["Mo", -0.788, 14.852, 27.919], ["Mo", -0.788, 18.022, 28.134], ["Mo", 0.788, 0.635, 28.32], ["Mo", 0.788, 3.767, 28.513], ["Mo", 0.788, 6.883, 28.751], ["Mo", 0.788, 10.004, 29.04], ["Mo", 0.788, 13.151, 29.328], ["Mo", 0.788, 16.316, 29.58], ["Mo", 0.788, 19.474, 29.794], ["Mo", 2.363, 2.074, 30.006], ["Mo", 2.363, 5.202, 30.231], ["Mo", 2.363, 8.326, 30.491], ["Mo", -0.788, 11.46, 30.76], ["Mo", -0.788, 14.611, 31.014], ["Mo", -0.788, 17.767, 31.247], ["Mo", 0.788, 0.373, 31.467], ["Mo", 0.788, 3.512, 31.686], ["Mo", 0.788, 6.645, 31.926]], "upper_crystal": {"fills_the_heights_above_A": 32.073, "vectors_A": [[-3.1508, 0.0, 0.0], [-1.5754, -20.5405, 0.0], [0.0, 3.1415, 0.2417]], "atoms_A": [["Mo", 0.788, 10.27, 25.911]]}}, "notes_on_the_results": {"doubts": ["In the transmission's longer slab r²SCAN leaves a force of 0.15 eV/Å on a relaxed atom."]}, "run_times": ["r²SCAN relaxation between two leads, in our DFT code (180 atoms): 269 s on 32 vCPUs (AMD EPYC).", "r²SCAN transmission in our DFT code (246 atoms): 3,441 s on 32 vCPUs (AMD EPYC).", "PBEsol transmission in our DFT code (246 atoms): 9,479 s on 32 vCPUs (Intel Xeon).", "LAK transmission in our DFT code, in which at least one calculation stopped for want of memory (246 atoms): 381 s on 32 vCPUs (AMD EPYC).", "LAK transmission in our DFT code (246 atoms): 339 s on one H100."]}